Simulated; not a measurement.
{"about": "The threshold displacement energy is the least kinetic energy that one atom of a crystal has to be given for a defect to be left behind. It decides which ions and electrons damage the crystal in plasma etching, ion implantation and electron microscopy, and it depends strongly on the direction of the kick.", "case": "N, bonded to 4 Al, in AlN (wurtzite structure), kicked in one direction (about 3° off the line of one of its bonds, towards that neighbour, 3° from pointing at a bonded neighbour)", "series": ["Displacing N, bonded to 4 Al, in AlN (wurtzite structure), as the kick's direction (indexed in hexagonal axes) changes", "Displacing an atom X, bonded to 4 A, in crystals AX of the wurtzite structure, with the kick's direction fixed (about 3° off the line of one of its bonds, towards that neighbour, 3° from pointing at a bonded neighbour), as the crystal changes"], "method": "Born–Oppenheimer molecular dynamics in r²SCAN, in VASP (plane waves to 400 eV, the PAW files Al_GW, N_GW_new, the Γ point alone, no spin, and Gaussian smearing of 0.1 eV), in a cell of 192 atoms at the lattice constants of r²SCAN. One atom of the relaxed crystal is given the kick, and our own velocity Verlet integrator moves the atoms on VASP's forces. Friction on the half of the atoms that lie farthest from the kick stands in for the rest of the crystal. A trajectory ends once every atom is back on a site of its own element, though not necessarily its first one, or once the damage has stopped changing. What is left is then relaxed, and counts as damage if an atom is still out of place and the cell lies over 0.5 eV above the perfect one. The kick is raised in strides of 20%, or more while no atom gets far, and the first stride that leaves damage is halved. Where an atom first went over 1.8 bonds and came back, at under two thirds of the threshold, the kicks 9.5% on either side are tried too.", "limits": "The nuclei are classical and start at rest, with no thermal or zero-point motion, which would blur the threshold. The electrons stay in their lowest state without spin, so excited states and doping play no part. The cell as a whole is neutral, though a vacancy and an interstitial in it can take opposite charges. Damage counts as lasting if it's still there at the end, however small the barrier to its healing, so much of it may not survive at room temperature. A stronger kick doesn't always leave more damage, and a narrow window of damage can be missed between the kicks that were tried, or below them.", "tests_of_the_method": "The cell's size, the friction and the rules for ending a trajectory were tested without DFT, on 180 thresholds in eight classical models of Si, diamond, SiC, GaN, CdTe, quartz and MgO, against longer runs in cells of about 4,000 atoms with no friction, and with the damage relaxed in both. Of the thresholds for any damage, 60% were the same and 86% within 20%, but 8% differed by over a factor of 1.5, and those for a vacancy and an interstitial did about as well. In the same models a search in steps of 9.5% found a lower window of damage in a tenth of the cases, a median 30% lower. The PAW files' errors at short range are from two free atoms' energy in r²SCAN, in VASP at 400 eV, less that with all electrons, in PySCF. Of 24 relaxed vacancy–interstitial pairs that were drawn at random (in Al2O3, AlN, GaAs, Ge, MgO, Si3N4, SiC, SiGe, SiO2), and run for 0.5 ps at about 250 K, 24 lasted. ", "lab_check": "In tetrahedral semiconductors this method passed its check against measurements. It sets r²SCAN's least threshold for a vacancy and an interstitial, over 10 to 16 directions, against one study's least threshold for each atom, as measured by irradiation with electrons: Si in Si, 10.4 against 12.9 eV (−19%, Loferski and Rappaport, Phys. Rev. 111, 432 (1958)); Ge in Ge, 9.52 against 14.5 eV (−34%, Loferski and Rappaport, Phys. Rev. 111, 432 (1958)); C in diamond, 31.1 against 35 eV (−11%, Phys. Rev. B 14, 3690 (1976)); C in SiC (3C), 18 against 21 eV (−14%, Limoge, C. R. Physique 9, 370 (2008)); As in GaAs, 10.4 against 10 eV (+4%, Barry et al., IEEE Trans. Nucl. Sci. 37, 1726 (1990)); P in InP, 10.4 against 8 eV (+30%, Massarani and Bourgoin, Phys. Rev. B 34, 2470 (1986)); Ga in GaN, 23.7 against 19 eV (+25%, IEEE Trans. Nucl. Sci. (2002)). The median error is 19%, against a pass mark of 25%. Of the 13 pairs whose measured values differ by a factor of 1.5 or more, 11 are in the right order, against a mark of 80%, and the error in their log ratios is 32% of those ratios' size, against a mark of 50%. Our rule for an empty site was changed after InP's first results had been seen. That is 7 of the 14 atoms that were planned, and the rest were left out for their cost and their little use in chips. Indium in InP wasn't among them, as its two measurements disagree (3 to 4 eV, and 6.7), but our 10.4 eV is at least 55% over both, and with 6.7 the pairs' order would just miss its mark. Our damage may be among any element and has to last only a picosecond or less, whereas a measurement is put down to one element, and sees only defects that last far longer.", "crystal_in_r²SCAN": {"name": "AlN (wurtzite structure)", "axes_in_which_directions_are_indexed_Å": {"a": [3.103, 0.0, 0.0], "b": [-1.552, 2.687, 0.0], "c": [0.0, 0.0, 4.976]}, "volume_per_atom_Å³": 10.37, "masses_Da": {"Al": 26.98, "N": 14.01}, "shortest_distance_between_the_supercell's_images_Å": 13.6, "the_struck_atom's_bonds_Å": {"Al": [1.89, 1.89, 1.89, 1.9]}, "the_struck_atom's_Bader_charge": -2.4, "mean_Bader_charges": {"Al": 2.4, "N": -2.4}}, "direction": {"name": "about 3° off the line of one of its bonds, towards that neighbour, 3° from pointing at a bonded neighbour", "unit_vector": [-0.793, -0.518, 0.32], "atoms_near_its_line": [{"element": "Al", "ahead_Å": 1.88, "aside_Å": 0.1}, {"element": "N", "ahead_Å": 2.49, "aside_Å": 1.79}, {"element": "N", "ahead_Å": 2.62, "aside_Å": 1.66}, {"element": "Al", "ahead_Å": 4.51, "aside_Å": 1.58}]}, "threshold_displacement_energy_in_r²SCAN": {"for_any_lasting_damage": {"eV": 37.4, "between_eV": [35.7, 39.1]}, "for_a_vacancy_and_an_interstitial": {"eV": 37.4, "between_eV": [35.7, 39.1]}, "about": "Each is the middle of the two kicks that it lies between. The second needs an empty site: one that is left over when as many sites as possible are each given an atom of their own, within 0.8 of their shortest bond, or 0.65 for an atom of another element that has a nearer site. The second is usually sought up to three times the first, or 153 eV. The first also counts switched bonds and swapped atoms, if they cost over 0.5 eV. Either counts damage among any of the crystal's elements, and not only the struck one."}, "kicks_tried_in_r²SCAN": [{"kick_eV": 11.9, "outcome": "no damage: the crystal healed", "farthest_move_of_the_struck_atom_Å": 1.12, "most_kinetic_energy_of_another_atom_eV": 6.4, "fs": 150, "steps": 63, "drift_in_energy_as_percent_of_the_kick": 3.1}, {"kick_eV": 14.3, "outcome": "no damage: the crystal healed", "farthest_move_of_the_struck_atom_Å": 1.23, "most_kinetic_energy_of_another_atom_eV": 8.1, "fs": 147, "steps": 66, "drift_in_energy_as_percent_of_the_kick": 2.6}, {"kick_eV": 17.2, "outcome": "no damage: the crystal healed", "farthest_move_of_the_struck_atom_Å": 1.33, "most_kinetic_energy_of_another_atom_eV": 10.1, "fs": 145, "steps": 69, "drift_in_energy_as_percent_of_the_kick": 2.2}, {"kick_eV": 20.6, "outcome": "no damage: the crystal healed", "farthest_move_of_the_struck_atom_Å": 1.42, "most_kinetic_energy_of_another_atom_eV": 12.5, "fs": 137, "steps": 77, "drift_in_energy_as_percent_of_the_kick": 1.4}, {"kick_eV": 24.8, "outcome": "no damage: the crystal healed", "farthest_move_of_the_struck_atom_Å": 1.52, "most_kinetic_energy_of_another_atom_eV": 15.6, "fs": 134, "steps": 80, "drift_in_energy_as_percent_of_the_kick": 1.0}, {"kick_eV": 29.7, "outcome": "no damage: the crystal healed", "farthest_move_of_the_struck_atom_Å": 1.63, "most_kinetic_energy_of_another_atom_eV": 19.3, "fs": 124, "steps": 79, "drift_in_energy_as_percent_of_the_kick": 0.4}, {"kick_eV": 35.7, "outcome": "no damage: the crystal healed", "farthest_move_of_the_struck_atom_Å": 1.73, "most_kinetic_energy_of_another_atom_eV": 23.9, "fs": 139, "steps": 83, "drift_in_energy_as_percent_of_the_kick": 0.4}, {"kick_eV": 39.1, "outcome": "damage (empty sites: 1 Al; atoms between sites or sharing one: 2 Al)", "farthest_move_of_the_struck_atom_Å": 1.79, "most_kinetic_energy_of_another_atom_eV": 26.6, "stored_energy_eV": 11.65, "fs": 377, "steps": 153, "drift_in_energy_as_percent_of_the_kick": 0.3}, {"kick_eV": 42.8, "outcome": "damage (empty sites: 1 Al; atoms between sites or sharing one: 2 Al)", "farthest_move_of_the_struck_atom_Å": 1.85, "most_kinetic_energy_of_another_atom_eV": 29.6, "stored_energy_eV": 11.65, "fs": 269, "steps": 124, "drift_in_energy_as_percent_of_the_kick": 0.2}], "course_of_the_weakest_damaging_kick_in_r²SCAN": {"kick_eV": 39.1, "columns": ["fs", "the struck atom's distance from its site, Å", "its kinetic energy, eV", "the cell's potential energy, eV"], "rows": [[2.42, 0.55, 31.97, 6.94], [3.41, 0.74, 21.37, 16.76], [5.69, 0.95, 0.34, 23.73], [7.99, 0.84, 5.19, 7.0], [12.07, 0.5, 8.37, 6.33], [17.24, 0.33, 8.43, 10.76], [26.35, 1.01, 6.38, 16.98], [40.26, 1.76, 0.23, 26.26], [58.84, 1.29, 2.42, 25.96], [87.05, 0.26, 0.68, 25.14], [132.45, 0.53, 0.13, 25.49], [194.77, 0.72, 0.13, 22.26], [293.92, 0.13, 0.05, 18.6]], "highest_potential_energy": {"eV": 28.75, "as_percent_of_the_kick": 74, "fs": 68.4, "the_struck_atom's_distance_from_its_site_Å": 0.85}, "most_kinetic_energy_of_another_atom": {"element": "Al", "eV": 26.61, "fs": 8.8}, "closest_approaches_Å": {"Al–Al": 1.84, "Al–N": 1.06, "N–N": 2.06}, "error_of_the_PAW_files_for_two_free_atoms_that_close_as_percent_of_the_kick": {"Al–N": 0.8}}, "what_it_leaves_in_r²SCAN": {"kick_eV": 39.1, "the_struck_atom_ends": "on its own site, 0.2 Å from its start", "empty_sites": [{"element": "Al", "from_the_struck_atom's_site_Å": 1.89}], "atoms_out_of_place": 2, "those_atoms": [{"atom": "another Al (number 181)", "moved_Å": 3.82, "nearest_site": "Al", "from_that_site_Å": 0.95, "from_the_nearest_empty_site_or_its_periodic_image_Å": 3.82, "neighbours_Å": [["N", 1.77], ["N", 1.87], ["N", 1.89], ["N", 1.97], ["Al", 2.45], ["Al", 2.5], ["Al", 2.58], ["Al", 2.58]]}, {"atom": "another Al (number 156)", "moved_Å": 1.72, "nearest_site": "Al", "from_that_site_Å": 1.72, "from_the_nearest_empty_site_or_its_periodic_image_Å": 5.62, "neighbours_Å": [["N", 1.81], ["N", 2.04], ["N", 2.04], ["N", 2.08], ["N", 2.13], ["Al", 2.4], ["Al", 2.41], ["Al", 2.45]]}], "atoms_that_took_a_like_atom's_site": 0, "stored_energy_eV": 11.65, "stored_as_percent_of_the_kick": 30}, "energies_by_method": {"about": "Single points in VASP, without spin, on the r²SCAN structures from the kick of 39.1 eV, each less the perfect cell's energy in the same method. They show how far the methods agree on the energies behind the threshold, and aren't thresholds themselves.", "potential_energy_of_its_highest_frame": {"r²SCAN": {"eV": 28.75}, "PBEsol": {"eV": 27.04, "percent_over_r²SCAN": -5.9}, "RPBE": {"eV": 27.62, "percent_over_r²SCAN": -3.9}, "HSE06": {"eV": 28.5, "percent_over_r²SCAN": -0.8}, "with_other_settings": {"r²SCAN on four k-points": {"eV": 28.72, "percent_over_r²SCAN": -0.1}}, "the_methods_agree_on_its_sign": true}, "energy_stored_in_the_relaxed_damage": {"r²SCAN": {"eV": 11.66}, "PBEsol": {"eV": 11.11, "percent_over_r²SCAN": -4.6}, "RPBE": {"eV": 11.39, "percent_over_r²SCAN": -2.3}, "HSE06": {"eV": 11.56, "percent_over_r²SCAN": -0.9}, "with_other_settings": {"r²SCAN on four k-points": {"eV": 11.65, "percent_over_r²SCAN": 0.0}}, "the_methods_agree_on_its_sign": true}, "spin": "In r²SCAN, a start from parallel moments on the atoms around the damage finds no lower state with spin."}, "projectiles_from_r²SCAN's_threshold_for_any_damage": {"about": "The least energy with which each could hand a free atom of this element 37.4 eV, in one head-on collision. These aren't a real ion's thresholds: it loses energy on its way in and pushes on several atoms at once, but in a compound can hand on more by way of another element's atom.", "ions_eV": {"H": 149.0, "He": 54.1, "B": 38.0, "F": 38.3, "Ar": 48.6, "As": 70.5, "Xe": 107.0}, "electron_keV": 200.0}, "structures": {"about": "Lengths are in Å, positions are Cartesian, and atoms are counted from 0.", "primitive_cell": {"symbols": ["Al", "Al", "N", "N"], "cell": [[3.1032, 0.0, 0.0], [-1.5516, 2.6875, 0.0], [0.0, 0.0, 4.9755]], "positions": [[0.0, 1.7916, 4.9638], [1.5516, 0.8958, 2.4761], [0.0, 1.7916, 1.8864], [1.5516, 0.8958, 4.3742]]}, "struck_atom_of_the_primitive_cell": 2, "supercell_in_primitive_vectors": [[3, 3, -2], [-3, -3, -2], [1, 5, 0]], "struck_atom_of_the_supercell": {"number": 2, "starts_at": [-3.103, -3.583, -8.065]}, "supercell_after_the_kick_of_39.1_eV": {"symbols": ["Al", "Al", "N", "N", "Al", "Al", "N", "N", "Al", "Al", "N", "N", "Al", "Al", "N", "N", "Al", "Al", "N", "N", "Al", "Al", "N", "N", "Al", "Al", "N", "N", "Al", "Al", "N", "N", "Al", "Al", "N", "N", "Al", "Al", "N", "N", "Al", "Al", "N", "N", "Al", "Al", "N", "N", "Al", "Al", "N", "N", "Al", "Al", "N", "N", "Al", "Al", "N", "N", "Al", "Al", "N", "N", "Al", "Al", "N", "N", "Al", "Al", "N", "N", "Al", "Al", "N", "N", "Al", "Al", "N", "N", "Al", "Al", "N", "N", "Al", "Al", "N", "N", "Al", "Al", "N", "N", "Al", "Al", "N", "N", "Al", "Al", "N", "N", "Al", "Al", "N", "N", "Al", "Al", "N", "N", "Al", "Al", "N", "N", "Al", "Al", "N", "N", "Al", "Al", "N", "N", "Al", "Al", "N", "N", "Al", "Al", "N", "N", "Al", "Al", "N", "N", "Al", "Al", "N", "N", "Al", "Al", "N", "N", "Al", "Al", "N", "N", "Al", "Al", "N", "N", "Al", "Al", "N", "N", "Al", "Al", "N", "N", "Al", "Al", "N", "N", "Al", "Al", "N", "N", "Al", "Al", "N", "N", "Al", "Al", "N", "N", "Al", "Al", "N", "N", "Al", "Al", "N", "N", "Al", "Al", "N", "N", "Al", "Al", "N", "N", "Al", "Al", "N", "N"], "cell": [[4.6548, 8.0624, -9.9511], [-4.6548, -8.0624, -9.9511], [-4.6548, 13.4373, 0.0]], "positions": [[-3.13, -3.59, -5.02], [-1.61, -4.47, -7.49], [-2.95, -3.48, -8.11], [-1.57, -4.5, -5.58], [-4.66, -0.91, -4.98], [-3.11, -1.83, -7.47], [-4.66, -0.89, -8.02], [-3.11, -1.78, -5.56], [-6.2, 1.79, -4.96], [-4.65, 0.89, -7.44], [-6.19, 1.8, -8.03], [-4.65, 0.9, -5.55], [-7.75, 4.48, -4.98], [-6.19, 3.58, -7.43], [-7.72, 4.44, -8.05], [-6.19, 3.57, -5.54], [-1.58, -0.9, -9.94], [-0.02, -1.79, -12.45], [-1.58, -0.9, -13.06], [-0.02, -1.79, -10.56], [-1.57, -0.89, -4.99], [-0.05, -1.8, -7.49], [-1.56, -0.85, -8.05], [-0.01, -1.8, -5.58], [-1.54, -0.91, -0.03], [0.0, -1.79, -2.51], [-1.54, -0.88, -3.09], [0.02, -1.79, -0.62], [-3.1, 1.78, -9.91], [-1.57, 0.89, -12.45], [-3.18, 1.83, -12.89], [-1.57, 0.89, -10.55], [-3.1, 1.79, -4.97], [-1.55, 0.91, -7.47], [-3.11, 1.8, -8.03], [-1.55, 0.91, -5.57], [-3.08, 1.79, 0.01], [-1.55, 0.9, -2.49], [-3.1, 1.8, -3.07], [-1.56, 0.9, -0.59], [-4.65, 4.47, -4.96], [-3.1, 3.58, -7.46], [-4.65, 4.47, -8.03], [-3.1, 3.59, -5.56], [-4.66, 4.49, -0.02], [-3.09, 3.58, -2.47], [-4.65, 4.48, -3.06], [-3.11, 3.57, -0.56], [-6.21, 7.16, -4.98], [-4.66, 6.26, -7.46], [-6.17, 7.15, -8.08], [-4.65, 6.25, -5.56], [-0.01, 1.81, -10.0], [1.54, 0.88, -12.45], [-0.02, 1.71, -13.03], [1.55, 0.89, -10.55], [-0.01, 1.8, -4.99], [1.53, 0.91, -7.5], [-0.01, 1.81, -8.09], [1.55, 0.9, -5.6], [0.04, 1.81, 0.02], [1.55, 0.9, -2.51], [0.0, 1.79, -3.1], [1.58, 0.88, -0.65], [0.03, 1.79, 4.94], [1.57, 0.91, 2.47], [0.08, 1.62, 1.79], [1.58, 0.88, 4.38], [-1.51, 4.48, -9.96], [0.02, 3.58, -12.67], [-1.61, 4.52, -12.99], [0.0, 3.58, -10.63], [-1.55, 4.48, -4.98], [0.01, 3.58, -7.49], [-1.54, 4.48, -8.06], [0.0, 3.59, -5.59], [-1.52, 4.47, 0.07], [0.0, 3.58, -2.48], [-1.55, 4.47, -3.09], [0.0, 3.59, -0.62], [-3.11, 7.15, -9.98], [-1.55, 6.29, -12.44], [-3.12, 7.16, -13.04], [-1.55, 6.28, -10.54], [-3.12, 7.13, -4.99], [-1.56, 6.26, -7.48], [-3.11, 7.14, -8.08], [-1.54, 6.3, -5.58], [-3.07, 7.17, -0.01], [-1.55, 6.24, -2.48], [-3.08, 7.17, -3.09], [-1.54, 6.27, -0.61], [-4.7, 9.85, -9.96], [-3.12, 8.96, -12.45], [-4.67, 9.85, -13.05], [-3.12, 8.95, -10.55], [-4.72, 9.85, -5.01], [-3.17, 8.92, -7.53], [-4.65, 9.85, -8.08], [-3.19, 8.9, -5.63], [-4.64, 9.86, -0.02], [-3.08, 8.95, -2.52], [-4.61, 9.86, -3.11], [-3.07, 8.97, -0.63], [1.54, 4.47, -10.02], [3.12, 3.59, -12.46], [1.62, 4.51, -13.02], [3.13, 3.59, -10.56], [1.54, 4.5, -5.0], [3.1, 3.6, -7.51], [1.54, 4.48, -8.1], [3.09, 3.62, -5.6], [1.54, 4.47, 0.06], [3.1, 3.57, -2.51], [1.55, 4.47, -3.11], [3.1, 3.56, -0.63], [0.01, 7.16, -9.97], [1.56, 6.27, -12.46], [0.0, 7.18, -13.02], [1.55, 6.28, -10.56], [0.01, 7.18, -4.97], [1.55, 6.25, -7.5], [-0.01, 7.16, -8.06], [1.54, 6.3, -5.59], [0.0, 7.12, 0.05], [1.56, 6.24, -2.49], [0.0, 7.15, -3.09], [1.54, 6.27, -0.62], [-1.58, 9.86, -9.98], [0.01, 8.96, -12.42], [-1.55, 9.85, -13.0], [0.01, 8.97, -10.49], [-1.74, 9.81, -5.15], [-0.09, 8.93, -7.57], [-1.6, 9.85, -8.06], [-0.01, 9.07, -5.55], [-1.55, 9.86, 0.05], [0.02, 8.83, -2.34], [-1.41, 9.89, -3.2], [-0.01, 8.94, -0.51], [-3.13, 12.54, -9.97], [-1.56, 11.65, -12.44], [-3.1, 12.52, -13.03], [-1.56, 11.65, -10.54], [-3.14, 12.56, -5.0], [-1.61, 11.66, -7.52], [-3.14, 12.55, -8.07], [-1.55, 11.63, -5.58], [-3.1, 12.56, 0.01], [-1.6, 11.67, -2.46], [-3.1, 12.54, -3.11], [-1.54, 11.64, -0.6], [3.12, 7.15, -5.0], [4.68, 6.26, -7.49], [3.1, 7.09, -8.1], [4.66, 6.26, -5.58], [0.28, 10.6, -4.1], [3.3, 8.86, -7.61], [1.56, 9.84, -7.89], [3.2, 8.88, -5.69], [-0.07, 12.72, -5.16], [1.53, 11.77, -7.57], [-0.08, 12.57, -8.05], [1.42, 11.59, -5.53], [-0.01, 12.54, 0.04], [1.65, 11.69, -2.32], [0.02, 12.41, -3.2], [1.55, 11.66, -0.5], [-1.56, 15.24, -9.98], [0.0, 14.34, -12.44], [-1.55, 15.23, -13.03], [0.01, 14.34, -10.54], [-1.58, 15.28, -5.02], [0.0, 14.4, -7.55], [-1.57, 15.25, -8.08], [-0.01, 14.44, -5.64], [-1.55, 15.22, -0.02], [0.0, 14.32, -2.53], [-1.54, 15.2, -3.13], [0.0, 14.29, -0.64], [3.09, 12.54, -4.96], [1.7, 9.79, -5.92], [2.94, 12.65, -8.08], [4.62, 11.64, -5.16], [1.57, 15.27, -4.99], [3.11, 14.32, -7.46], [1.55, 15.29, -8.07], [3.07, 14.33, -5.55], [0.0, 17.93, -4.99], [1.56, 17.04, -7.46], [0.01, 17.91, -8.08], [1.56, 17.05, -5.56]]}}, "run_times": ["r²SCAN relaxation of the crystal's own cell in VASP (4 atoms): 152 s on 16 vCPUs (AMD EPYC).", "r²SCAN relaxation in VASP (192 atoms): 299 s on 32 vCPUs (Intel Xeon).", "a leg of a r²SCAN trajectory in VASP, 19 runs (192 atoms): 624 to 4,015 s each on 32 vCPUs (AMD EPYC, Intel Xeon).", "r²SCAN relaxation after a trajectory, in VASP, 2 runs (192 atoms): 504 to 632 s each on 32 vCPUs (AMD EPYC).", "single points in VASP (r²SCAN, PBEsol, RPBE), 3 runs (192 atoms): 198 to 284 s each on 32 vCPUs (AMD EPYC).", "single point in VASP (r²SCAN), 4 runs (192 atoms): 240 to 825 s each on 32 vCPUs (AMD EPYC, Intel Xeon).", "single points in VASP (r²SCAN, HSE06), 3 runs (192 atoms): 705 to 965 s each on 32 vCPUs (AMD EPYC, Intel Xeon).", "r²SCAN single point in VASP, with Bader's charges by critic2 (192 atoms): 220 s on 32 vCPUs (AMD EPYC)."]}